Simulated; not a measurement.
{"formula": "C14H8N2", "space_group": "P2_1/c", "property": "band gap", "method": {"name": "HSE06, without phonons or spin–orbit coupling, but for the values that name the coupling", "program": "dft", "known_error": ""}, "notes": ["Coordinates of k are in the reciprocal axes of the conventional cell."], "values": {"band_gap_eV": 2.85, "gap_type": "indirect", "valence_top_at": "Γ", "conduction_bottom_at": "zone-boundary point k = (0.5, 0, 0)", "least_direct_gap_eV": 3.06, "least_direct_gap_at": "zone-boundary point k = (0.5, 0, 0)", "band_gap_with_spin_orbit_eV": 2.85}, "structure": {"cell": {"a": 3.688, "b": 7.965, "c": 15.222, "beta": 93.38}, "sites": [["C", "4e", 0.0411, 0.0421, 0.0401], ["C", "4e", 0.047, 0.7139, 0.4514], ["C", "4e", 0.0417, 0.2108, 0.6302], ["C", "4e", 0.212, 0.5447, 0.6121], ["C", "4e", 0.2188, 0.7008, 0.0252], ["C", "4e", 0.289, 0.047, 0.1894], ["C", "4e", 0.2987, 0.7183, 0.6027], ["H", "4e", 0.0235, 0.5791, 0.8597], ["H", "4e", 0.2841, 0.5689, 0.0183], ["H", "4e", 0.4276, 0.5154, 0.7454], ["H", "4e", 0.4335, 0.7187, 0.1588], ["N", "4e", 0.2054, 0.2088, 0.1984]], "relaxed_in": "r²SCAN+rVV10", "starting_structure": "a measured one from the Crystallography Open Database"}, "ground_state": {"method": "r²SCAN+rVV10", "program": "dft", "energy_above_hull_meV_per_atom": 190, "band_gap_eV": 2.3, "magnetic_order": "none"}, "notes_on_the_results": {"notes": ["Spin–orbit coupling doesn't change the gap in r²SCAN on this structure, and so is taken not to change HSE06's.", "The remaining notes are on the crystal's structure and ground state.", "Its volume ends 5% smaller than in the measured structure from which it began. The calculation leaves out thermal and zero-point expansion."]}, "run_times": {"this_property": ["HSE06 single point with band energies (48 atoms, 24 k-points, bands at 4 k-points): 33 s on 16 vCPUs (AMD EPYC).", "r²SCAN single point (48 atoms, 20 k-points): 11 s on 4 vCPUs (AMD EPYC).", "r²SCAN single point (48 atoms, 96 k-points): 11 s on 16 vCPUs (AMD EPYC).", "r²SCAN single point with band energies, 2 runs (48 atoms, 20 k-points): 5 s (bands at 22 k-points) and 13 s (bands at 81 k-points) on 16 vCPUs (AMD EPYC).", "r²SCAN+SOC single point with band energies (48 atoms, 20 k-points, with a search for the band edges over many further k-points): 14 s on 16 vCPUs (AMD EPYC).", "Together these used 21 vCPU-minutes.", "Of these, the runs added for a study of the band edges with spin–orbit coupling (methods run: r²SCAN, r²SCAN+SOC) used 12 vCPU-minutes.", "A calculation may also rest on runs that weren't added for it."]}}